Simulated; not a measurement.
{"formula": "Ag2BeSnS4", "space_group": "I-42m", "property": "elastic stiffness", "method": {"name": "r²SCAN, from the stresses under strains of about 1% with the atoms relaxed, at 0 K", "program": "dft", "known_error": "In our tests of r²SCAN on semiconductors and insulators without moments, the bulk modulus was typically 6% from the measured one (167 crystals), and the shear modulus 4%, mostly too high (57)."}, "notes": ["The constants are the independent ones, in Voigt's notation, with x along a and y in the plane of a and b.", "The first three moduli are a polycrystal's, as Hill's means of Reuss's and Voigt's bounds, and they give the sound speeds and the Debye temperature. The hydrostatic bulk modulus is a single crystal's, in the limit of zero pressure. The minimum conductivity is Cahill's estimate of what vibrations alone would carry in the same solid fully disordered, at high temperature, and isn't the crystal's.", "An elastically stable crystal can still have unstable vibrations.", "The values leave out spin–orbit coupling.", "The remaining notes are on the crystal's structure and ground state.", "r²SCAN puts Cu's and Ag's filled d levels too high, so such a compound's gap is typically 0.6 to 1.1 eV too narrow, and can close."], "structure": {"cell": {"a": 5.25, "c": 12.269}, "sites": [["Ag", "4d", 0, 0.5, 0.25], ["Be", "2a", 0, 0, 0], ["Sn", "2b", 0, 0, 0.5], ["S", "8i", 0.2258, 0.2258, 0.108]], "relaxed_in": "r²SCAN", "starting_structure": "a calculated one, made by putting other elements into a structure from the Materials Project or the Crystallography Open Database and relaxing it with the learned potential PET-OMat"}, "values": {"bulk_modulus_GPa": 66.5, "shear_modulus_GPa": 22.1, "young_modulus_GPa": 59.7, "poisson_ratio": 0.35, "elastically_stable": true, "elastic_constants_GPa": {"C11": 79.9, "C12": 59.3, "C13": 55.2, "C33": 102, "C44": 25.8, "C66": 38.9}, "density_g_per_cm3": 4.63, "hydrostatic_bulk_modulus_GPa": 66.2, "bulk_modulus_bounds_GPa": [66.2, 66.8], "shear_modulus_bounds_GPa": [20.0, 24.2], "universal_anisotropy_index": 1.1, "bulk_over_shear_modulus": 3.01, "young_moduli_along_x_y_z_GPa": [32.7, 32.7, 57.8], "linear_compressibilities_along_x_y_z_per_TPa": [5.76, 5.76, 3.58], "longitudinal_sound_speed_km_per_s": 4.55, "transverse_sound_speed_km_per_s": 2.18, "mean_sound_speed_km_per_s": 2.46, "debye_temperature_K": 264, "minimum_lattice_thermal_conductivity_W_per_m_K": 0.65}, "ground_state": {"method": "r²SCAN", "program": "dft", "energy_above_hull_meV_per_atom": 36, "magnetic_order": "none"}, "run_times": {"this_property": ["r²SCAN relaxation in a fixed cell for the elastic constants, 5 runs (8 atoms, 392 k-points): from 23 s (1 step) to 1.8 min (5 steps) on 4 vCPUs, summing to 4.2 min.", "r²SCAN single point for the elastic constants (8 atoms, 392 k-points): 10 s on 4 vCPUs (AMD EPYC).", "Together these used 17 vCPU-minutes."]}}